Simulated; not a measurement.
{"formula": "Zr2NiPtSn2", "space_group": "Pm", "property": "spin–orbit splittings at the band edges", "method": {"name": "r²SCAN with spin–orbit coupling", "program": "dft", "known_error": "In our tests on 11 semiconductors with no atom heavier than tellurium, r²SCAN's split-off energies were typically 5% under the measured ones (in Carrier and Wei, arXiv:cond-mat/0403409), while its gaps are usually too narrow, and its spin splittings have had only one test against measurement (Sakano et al., arXiv:1205.3005)."}, "notes": ["The bands, and so the gap, were made self-consistent with spin–orbit coupling, with no atom moved.", "Coordinates of k are in the reciprocal axes of the conventional cell.", "The remaining notes are on the crystal's structure and ground state.", "In an intermetallic compound, boride, carbide or silicide of a transition metal, the gap in r²SCAN can be too wide as well as too narrow.", "With spin–orbit coupling a gap in r²SCAN is usually too narrow, so it needn't be nearer the real one than the gap without."], "caution": "Some of these results are doubtful; see the notes after them.", "values": {"r²SCAN_gap_without_the_coupling_eV": 0.55, "r²SCAN_gap_with_the_coupling_eV": 0.44, "valence_top_at": "Γ", "conduction_bottom_at": "near k = (0.5, 0.48, −0.5)", "valence_spin_splitting_meV": 0, "valence_spin_splitting_coefficient_α_eV_Å": "under 0.05", "conduction_spin_splitting_meV": 10, "conduction_spin_splitting_coefficient_α_eV_Å": 0.17}, "structure": {"cell": {"a": 7.669, "b": 4.42, "c": 14.658, "beta": 99.88}, "sites": [["Zr", "1a", 0, 0, 0], ["Zr", "1a", 0.2429, 0, 0.7506], ["Zr", "1a", 0.492, 0, 0.5022], ["Zr", "1a", 0.7466, 0, 0.2437], ["Zr", "1b", 0.0049, 0.5, 0.5034], ["Zr", "1b", 0.2458, 0.5, 0.2438], ["Zr", "1b", 0.5006, 0.5, 0.0035], ["Zr", "1b", 0.7575, 0.5, 0.755], ["Ni", "1a", 0.1857, 0, 0.5648], ["Ni", "1a", 0.687, 0, 0.0615], ["Ni", "1a", 0.939, 0, 0.8153], ["Ni", "1b", 0.1859, 0.5, 0.061], ["Pt", "1a", 0.4339, 0, 0.3102], ["Pt", "1b", 0.437, 0.5, 0.8147], ["Pt", "1b", 0.6868, 0.5, 0.5653], ["Pt", "1b", 0.9359, 0.5, 0.3106], ["Sn", "1a", 0.1235, 0, 0.3798], ["Sn", "1a", 0.3708, 0, 0.1183], ["Sn", "1a", 0.6337, 0, 0.8793], ["Sn", "1a", 0.8821, 0, 0.6299], ["Sn", "1b", 0.1192, 0.5, 0.8786], ["Sn", "1b", 0.3659, 0.5, 0.6251], ["Sn", "1b", 0.6239, 0.5, 0.3754], ["Sn", "1b", 0.8729, 0.5, 0.1182]], "relaxed_in": "r²SCAN", "starting_structure": "a calculated one from the Open Quantum Materials Database"}, "ground_state": {"method": "r²SCAN", "program": "dft", "energy_above_hull_meV_per_atom": 16, "magnetic_order": "none"}, "notes_on_the_results": {"notes": ["Without the coupling, the valence edge at Γ has three levels within 66 meV. With it, the second pair of levels there lies 69 meV lower than the first, and the third 247 meV lower. The closest fit to one threefold level has a split-off energy of 208 meV. That doesn't count as a value, since without the coupling another level lies only 164 meV beyond them, and may be among those pairs.", "Without the coupling, the conduction edge isn't a threefold level that lies clear of the other bands, so it gets no split-off energy.", "Spins at the valence edge: the band's two branches lie within 1 meV of each other. Near Γ they have no splitting that is linear in k, or one with a coefficient under 0.05 eV Å. The fit gives about 0.014, which is too small to be resolved here.", "Spins at the conduction edge: the band's two branches lie 10 meV apart. The edge lies 0.030 Å⁻¹ from the zone-boundary point k = (0.5, 0.5, −0.5), where time reversal makes them meet, and 1.4 meV lower than the band there. Near that point they part by 2αk, with a linear coefficient α of 0.17 eV Å roughly across [3 0 1] and next to nothing along it. The spins turn the opposite way to k as k goes round the point, in Dresselhaus's pattern. Their component along any one axis makes up at most 51% of their squared length, with each direction of k weighted by its splitting squared. Rashba's pattern makes up 0% of the spins' squared length, with the same weights.", "The remaining notes are on the crystal's structure and ground state.", "The ground state's band edges weren't searched for again with spin–orbit coupling, so its gap with that may be too wide."]}, "run_times": {"this_property": ["r²SCAN+SOC single point with band energies (24 atoms, 36 k-points, with a search for the band edges over many further k-points): 4.6 min on 16 vCPUs (AMD EPYC)."]}}